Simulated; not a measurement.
{"what": "the Al 2p XPS line, atom by atom", "series": ["the Al 2p line in this stack, by the atom's bonds and depth, with typical atoms of the commonest and the most unlike bondings"], "stack": "amorphous Al₂O₃ on amorphous SiO₂", "model": "The clean cell has 235 atoms and is 11.0 × 11.0 Å in the plane. It repeats 11 Å of amorphous Al₂O₃ and 13 Å of amorphous SiO₂, with no vacuum. The periodic stack has 11 Å of amorphous Al₂O₃ and 13 Å of amorphous SiO₂, with two abrupt interfaces and no hydrogen. Both glasses were melted and quenched together, with walls to keep their cations from mixing, on the learned potential NEP89, and then annealed on the learned potential PET-MAD, while a restraint kept the layers from polarising along the normal. This one was chosen from 8 that r²SCAN relaxed, by their energies, gaps, built-in fields and odd coordinations. r²SCAN aged it by keeping whichever of 140 local disturbances lowered it, and relaxed its atoms and its period at a fixed area. It is one model of many possible local structures.", "method": "XPS binding energies by ΔSCF in VASP 6.6.1, with plane waves to 420 eV and PAW potentials, in the screened hybrid HSE06, the meta-GGA r²SCAN and the GGA PBEsol, each self-consistent. A binding energy is the total energy with one core electron taken from one atom, less the ground state's, with the atoms held. The valence electrons relax about the hole. The hole is spherical and has no spin, and the other core electrons are frozen, so there are no multiplets, spin–orbit splittings, satellites or widths. The structures were relaxed beforehand in our DFT code's HSE06. The runs have the one k-point (¼, ¼, ¼). The electron leaves the cell, and the hole's periodic images are removed by this study's own solution of Komsa and Pasquarello's model, with the layers' calculated optical permittivities. That leaves a lone hole at its nearest interface, with the thick layer on each side going on for ever, and with any layer of under 8.5 Å between them as it is. No layer has free carriers. The PAW files are Al_GW, O and Si_GW. VASP's warning from BRMIX comes once, as a charged cell's run starts from neutral atoms' densities, and is harmless there. Where mixing didn't settle, a run went on by direct minimisation, and any error from FEXCP is that first try's.", "known_errors": "Against measurements, this study's HSE06 values (r²SCAN's at metals) were off on average by 0.32 eV (28.4%) in 55 shifts of atoms at interfaces or defects (with the right sign in 50 of the 51 of 0.3 eV or more), 0.33 eV (12.1%) in 16 shifts between layers (with the right sign in 16 of the 16 of 0.3 eV or more) and 0.42 eV (42% of a typical shift of 1 eV) in 38 lines counted from another element's or from a metal's Fermi level. Our marks are 25% with nine right signs in ten for each of the first two groups, and 0.5 eV for the third. By those, the first misses. Without GeO₂'s values, whose miss led us to change Ge's PAW file, the first group was 0.29 eV (26.6%) off, and the first misses. 49 more measured values have no calculated one. A measured peak's assignment to a bonding is itself often inferred, and some were measured on another shell, as Ga's and Ge's 3d. As a test of the frozen core, HSE06's shifts between gas molecules were set against all-electron ΔSCF in PySCF: Al 2p was, on average over 2 shifts, 0.15 eV (12%) off. In r²SCAN, a cell of twice the area moved six shifts in three clean stacks by up to 0.04 eV (4% of a shift of 1 eV), and a 4 × 4 mesh of k-points by up to 0.01. A shift between two layers includes this model's interface dipole. Its error can only be judged from the band offsets, which have the functional's own error too.", "conventions": "A shift is positive where the binding energy is higher, and counts from a layer's mean line in the clean stack: Al 2p from that of the amorphous Al₂O₃. A mean line is that of the layer's regular inner atoms, with their mean initial state and the mean screening of up to three of them. A shift's initial-state part is that of the core's Kohn–Sham level in the ground state, and its final-state part is the rest, which comes from how the hole is screened. Each binding energy is calculated as a difference from the same line in a gas, and put on an absolute scale by the measured Al 2p at 79.33 eV in Al(C₅H₇O₂)₃ (as given in Schaaf, Lawrence Berkeley Laboratory preprint LBL-4176, 1975, on an old scale that is probably about 0.2 eV low). A shift uses no measured value. The valence edge of amorphous Al₂O₃ is its bulk's, at the layer's middle in the clean stack, in each functional's own bands, and a crystal's includes spin–orbit coupling. Its distance from this cell's last filled level is our DFT code's, with r²SCAN's for PBEsol. A measurement from the Fermi level is higher by that level's height over the edge. An IAO charge is an atom's charge in our DFT code's intrinsic atomic orbitals, in HSE06, without the hole. Atoms keep their numbers in the clean stack. A depth counts from the plane that divides two layers, which an interface's own atoms can lie on either side of. Interface 1 is amorphous Al₂O₃ under amorphous SiO₂. Interface 2 is amorphous Al₂O₃ over amorphous SiO₂.", "mean_lines": [{"line": "Al 2p", "layer": "amorphous Al₂O₃", "inner_atoms": 24, "of_which_a_hole_counts_in_the_mean": 3, "shift_eV": "the zero", "Al 2p binding energy from the valence edge of amorphous Al₂O₃, eV": {"HSE06": 72.06, "r²SCAN": 72.88, "PBEsol": 73.17}, "standard_deviation_of_their_initial_state_shifts_in_PBEsol_eV": 0.43, "slope_of_the_layer's_initial_state_shifts_along_z_in_PBEsol_eV_per_nm": -0.09, "part of the line that is screening by the other layers, in the continuum model, eV": 0.03}], "atoms_with_a_hole": [{"atom": "Al36", "place": "5.6 Å into the amorphous Al₂O₃ from interface 1", "bonds_angstrom": {"O191": 1.791, "O72": 1.84, "O81": 1.853, "O73": 1.884, "O175": 1.985}, "iao_charge": 1.32, "Al 2p shift, eV": {"HSE06": 0.16, "r²SCAN": 0.16, "PBEsol": 0.13}, "parts_of_PBEsol's_shift_eV": {"initial_state": 0.16, "final_state": -0.03}}, {"atom": "Al10", "place": "4.8 Å into the amorphous Al₂O₃ from interface 1", "bonds_angstrom": {"O200": 1.746, "O169": 1.754, "O95": 1.777, "O56": 1.808}, "iao_charge": 1.34, "Al 2p shift, eV": {"HSE06": 0.33, "r²SCAN": 0.32, "PBEsol": 0.32}, "parts_of_PBEsol's_shift_eV": {"initial_state": 0.29, "final_state": 0.03}}, {"atom": "Al8", "place": "1.3 Å into the amorphous Al₂O₃ from interface 1", "bonds_angstrom": {"O207": 1.847, "O125": 1.877, "O178": 1.917, "O118": 1.967, "O77": 1.994, "O116": 2.129}, "iao_charge": 1.31, "Al 2p shift, eV": {"HSE06": 0.47, "r²SCAN": 0.48, "PBEsol": 0.41}, "parts_of_PBEsol's_shift_eV": {"initial_state": 0.44, "final_state": -0.03}}, {"atom": "Al37", "place": "0.1 Å into the amorphous Al₂O₃ from interface 2", "bonds_angstrom": {"O101": 1.702, "O221": 1.777, "O100": 1.852, "O99": 1.958, "O197": 2.143}, "iao_charge": 1.35, "Al 2p shift, eV": {"HSE06": 0.36, "r²SCAN": 0.36, "PBEsol": 0.33}, "parts_of_PBEsol's_shift_eV": {"initial_state": 0.23, "final_state": 0.1}}, {"atom": "Al48", "place": "0.2 Å into the amorphous Al₂O₃ from interface 2", "bonds_angstrom": {"O91": 1.694, "O90": 1.755, "O227": 1.782, "O67": 1.809}, "iao_charge": 1.41, "Al 2p shift, eV": {"HSE06": 0.23, "r²SCAN": 0.23, "PBEsol": 0.25}, "parts_of_PBEsol's_shift_eV": {"initial_state": 0.03, "final_state": 0.22}}, {"atom": "Al25", "place": "4.3 Å into the amorphous Al₂O₃ from interface 2", "bonds_angstrom": {"O230": 1.728, "O97": 1.842, "O191": 1.864, "O167": 1.876, "O175": 1.914}, "iao_charge": 1.33, "Al 2p shift, eV": {"HSE06": -0.32, "r²SCAN": -0.31, "PBEsol": -0.3}, "parts_of_PBEsol's_shift_eV": {"initial_state": -0.29, "final_state": -0.01}}, {"atom": "Al15", "place": "5.4 Å into the amorphous Al₂O₃ from interface 2", "bonds_angstrom": {"O92": 1.741, "O188": 1.75, "O106": 1.762, "O180": 1.772}, "iao_charge": 1.34, "Al 2p shift, eV": {"HSE06": -0.63, "r²SCAN": -0.62, "PBEsol": -0.59}, "parts_of_PBEsol's_shift_eV": {"initial_state": -0.6, "final_state": 0.01}}], "agreement_of_the_functionals_on_those_shifts": {"margin": 0.1, "all methods": {"on_each_atom's_sign": {"agree": 7, "disagree": 0}, "on_each_pair's_order": {"agree": 15, "disagree": 0, "too_close_to_tell": 6}}, "r²SCAN against HSE06": {"on_each_atom's_sign": {"agree": 7, "disagree": 0}, "on_each_pair's_order": {"agree": 18, "disagree": 0, "too_close_to_tell": 3}, "mean_difference": 0.00286, "mean_absolute_difference_as_percent_of_the_mean_size": 1.6, "mean_absolute_difference_in_changes_between_atoms_as_percent_of_their_mean_size": 1.9}, "PBEsol against HSE06": {"on_each_atom's_sign": {"agree": 7, "disagree": 0}, "on_each_pair's_order": {"agree": 15, "disagree": 0, "too_close_to_tell": 6}, "mean_difference": -0.00714, "mean_absolute_difference_as_percent_of_the_mean_size": 8.4, "mean_absolute_difference_in_changes_between_atoms_as_percent_of_their_mean_size": 9.3}}, "PBEsol's initial-state shifts of all the Al atoms, with no hole": [{"layer": "amorphous Al₂O₃", "bonded_to": "four O", "atoms": 29, "mean_eV": -0.03, "range_eV": [-0.79, 0.51]}, {"layer": "amorphous Al₂O₃", "bonded_to": "five O", "atoms": 22, "mean_eV": 0.03, "range_eV": [-0.69, 0.58]}, {"layer": "amorphous Al₂O₃", "bonded_to": "six O", "atoms": 1, "mean_eV": 0.44}], "median minutes for one hole on 32 CPUs, with each functional starting from the last one's orbitals": {"PBEsol": 2.8, "r²SCAN": 3.0, "HSE06": 13.5}, "run_times": ["single points of the ground state in VASP, in PBEsol, then r²SCAN, then HSE06 (235 atoms): 1,848 s on 32 vCPUs (AMD EPYC).", "single points with a core hole in VASP, in PBEsol, then r²SCAN, then HSE06, 7 runs (235 atoms): 884 to 2,005 s each on 32 vCPUs (AMD EPYC, Intel Xeon)."]}